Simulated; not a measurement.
{"formula": "Si", "space_group": "Fd-3m", "property": "the optical frequencies, with the atoms that move in each", "method": {"name": "lattice dynamics at Γ, starting from the crystal as relaxed in PBE+D3", "program": "our DFT code", "run_in": "PBE+D3", "as_run": ["Our DFT code calculated the vibrations at Γ by perturbation theory in PBE+D3, for the relaxed crystal."], "in_general": "The harmonic frequencies at the zone centre of the primitive cell are calculated in the ground state's own method and magnetic order, for a metal or an insulator. They leave out the longitudinal shift, anharmonicity and the rest of the zone, so they can't show that a crystal is stable. Against 15 or more crystals' measurements, r²SCAN's and HSE06's highest frequency was typically 2 or 3% off, more if soft. Our DFT code gives the force constants, or VASP the forces on displaced atoms, from which our own scripts take them. The scripts impose the crystal's symmetry and the acoustic sum rule, and find the modes."}, "notes": ["Our DFT code calculated the vibrations at Γ by perturbation theory in PBE+D3, for the relaxed crystal."], "structure": {"origin_choice": 2, "cell": {"a": 5.421}, "sites": [["Si", "8a", 0.125, 0.125, 0.125]], "relaxed_in": "PBE+D3", "starting_structure": "a measured one from the Crystallography Open Database"}, "values": {"lowest_optical_vibration_at_Γ_in_cm⁻¹": 517, "highest_vibration_at_Γ_without_the_longitudinal_shift_in_cm⁻¹": 517}, "notes_on_the_results": {"notes": ["Optical vibrations at Γ in cm⁻¹: 517 (×3).", "The root mean square of all the frequencies at Γ, with the three acoustic ones as zero, is 365 cm⁻¹."]}, "run_times": {"this_calculation": ["Our DFT code, PBE+D3 DFPT Γ-point phonons with their ground state (2 atoms, 7×7×7 k-mesh): 1 s on 4 vCPUs (Intel Xeon)."]}}